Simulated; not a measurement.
{"formula": "RhZnGa", "space_group": "C2/m", "property": "optical response and colour of a metal", "method": {"name": "r²SCAN", "program": "dft", "known_error": "In our tests on 21 metals, its reflectance near 633 nm missed the measured one by 4 percentage points in the median, but by 19 to 28 in copper, TiN and AuAl₂, and in an earlier test by 38 in VN."}, "notes": ["The spectrum is that of independent particles, without local fields or spin–orbit coupling. The free electrons' damping isn't calculated, but taken as 0.1 eV. The transitions between bands are smeared by 0.1 eV, and their lifetimes, which would smooth peaks and dips, are left out.", "A reflectance is a flat surface's at normal incidence, and the colour is that of its mirror reflection in daylight. They and ε are means over polarisations. The film is free-standing and has that mean ε, and the sunlight is AM1.5G. The sphere is far smaller than the wavelength, and a value for a range is a mean over photon energy.", "The lowest plasmon is taken as the first energy at which ε₁ rises through zero with an ε₂ under 2, or under 5 if that zero is sharp. The strongest peak of energy loss can lie far higher. Over 8 eV ε₁ often grazes zero, so the plasmon can be many eV wide, and another zero could have counted. Its energy hasn't been tested against measurement."], "values": {"unscreened_plasma_energy_of_free_electrons_eV": 5.29, "least_unscreened_plasma_energy_over_polarisations_eV": 4.44, "polarisation_of_plasmon_and_onset": "in the direction in which the crystal conducts best", "lowest_plasmon_eV": 16.96, "interband_onset_eV": null, "reflectance_percent": {"450 nm": 45, "550 nm": 49, "633 nm": 53, "650 nm": 53}, "permittivity_at_633_nm": {"ε1": -0.19, "ε2": 15}, "interband_ε2": {"0.5 eV": 54, "0.75 eV": 49, "1 eV": 27, "1.25 eV": 24, "1.5 eV": 17, "2 eV": 15, "3 eV": 12, "5 eV": 10}, "plasmonic_quality_−ε1/ε2_at_633_nm": 0.01, "colour_CIELAB": {"L*": 76, "a*": 1, "b*": 5, "C*": 5}, "sunlight_absorbed_by_an_opaque_piece_percent": 42, "daylight_through_a_10_nm_film_percent": 30, "width_of_hyperbolic_range_eV": 0.0, "absorption_of_a_small_sphere_in_water_um2_per_um3": {"400 to 700 nm": 17, "700 to 1350 nm": 6.2}, "mean_interband_ε2_from_800_to_2500_nm": 34}, "structure": {"cell": {"a": 9.053, "b": 2.926, "c": 6.757, "beta": 111.16}, "sites": [["Rh", "4i", 0.0208, 0, 0.28], ["Zn", "4i", 0.3501, 0, 0.9447], ["Ga", "4i", 0.3306, 0, 0.3916]], "relaxed_in": "r²SCAN", "starting_structure": "a calculated one from the Alexandria database"}, "ground_state": {"method": "r²SCAN", "program": "dft", "energy_above_hull_meV_per_atom": 91, "magnetic_order": "none"}, "notes_on_the_results": {"notes": ["The free electrons' plasma energy is 5.29 eV (5.8 nearly perpendicular to the ab plane, 5.6 at 6° from a and 4.4 along b). The plasmon is given for light polarised in the direction in which the crystal conducts best. That polarisation's ε₁ first rises through zero at 2.96 eV, but with an ε₂ of 11 that is too damped to count as a plasmon. The lowest zero that is sharp, or has little loss, is the plasmon at 16.96 eV.", "Up to 8 eV, the mean ε₂ of the transitions between bands has a local peak of 61 at 0.6 eV. For light polarised in the direction in which the crystal conducts best, the ε₂ of the transitions between bands is already over 1 at 0.3 eV, the lowest energy that is looked at, so no onset is given. A clear window, in which it stays under 1 just above the plasmon, is looked for only where the plasmon lies under 5 eV.", "At 633 nm, by axis, ε is −9.0 + 13i at 14° from c, 3.3 + 17i at 35° from a and 5.1 + 16i along b. Depending on the polarisation, the reflectance runs from 46 to 64%, a contrast of 18 points.", "The absorption of a small sphere of it in water has no strong, clear peak between 0.5 and 5 eV, but rises to 52 μm² per μm³ by 5 eV. The sphere's plasmon needs ε₁ near −3.5 and a small ε₂.", "From 1.26 eV to 2.95 eV, ε₁ is negative for one polarisation and positive for another, and that is the widest of several such stretches. But to count as hyperbolic it has to be larger in size than ε₂ in both, and no such range is 0.05 eV wide. Within that stretch it comes nearest at 1.72 eV, where ε is −16 + 16i at 17° from c and 7.2 + 14i along b."]}, "run_times": {"this_property": ["r²SCAN single point with independent-particle optics (6 atoms, 768 k-points, 384-point k-mesh for the optics, 80 bands, k·p interpolation between the k-points): 84 s on 4 vCPUs (Intel Xeon)."]}}